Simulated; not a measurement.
{"formula": "RbSrSbCl6", "space_group": "P312", "property": "effective masses", "method": {"name": "r²SCAN+rVV10 without spin–orbit coupling or phonons, as the bare bands' conductivity masses, averaged over each edge's carriers at 300 K", "program": "The DFT code and BoltzTraP2 26.3.1", "known_error": "We have no test on bands as narrow as its holes', whose masses depend strongly on the functional, and whose real carriers often hop as small polarons, while in our tests the electrons' masses of 12 semiconductors were 8% off HSE06's."}, "notes": ["A carrier's mass is the harmonic mean over directions.", "The distance to the next band is the least at one k-point, among the states within 0.1 eV of the edge.", "Spin–orbit coupling on its heavy atoms can change the masses markedly.", "Coordinates of k are in the reciprocal axes of the conventional cell.", "The remaining notes are on the crystal's structure and ground state.", "The gap of a halide in r²SCAN+rVV10 is typically 25 to 35% too narrow, by our tests.", "With spin–orbit coupling a gap in r²SCAN+rVV10 is usually too narrow, so it needn't be nearer the real one than the gap without."], "values": {"electron_mass_mₑ": 1.4, "electron_masses_by_direction_mₑ": {"in the ab plane": 1.6, "along c": 1.1}, "electron_density_of_states_mass_mₑ": 1.9, "effective_density_of_conduction_states_at_300_K_per_cm3": 6.8e+19, "conduction_bottom_at": "near k = (0.33, 0.33, 0.24)", "distance_to_the_next_conduction_band_eV": 0.22, "hole_mass_mₑ": 8.8, "hole_masses_by_direction_mₑ": {"in the ab plane": 14, "along c": 5.1}, "hole_density_of_states_mass_mₑ": 8.8, "effective_density_of_valence_states_at_300_K_per_cm3": 6.6e+20, "valence_top_at": "A", "distance_to_the_next_valence_band_eV": 1.22}, "structure": {"cell": {"a": 7.294, "c": 6.647}, "sites": [["Rb", "1a", 0, 0, 0], ["Sr", "1d", "1/3", "2/3", 0.5], ["Sb", "1f", "2/3", "1/3", 0.5], ["Cl", "6l", 0.382, 0.0225, 0.7311]], "relaxed_in": "r²SCAN+rVV10", "starting_structure": "a calculated one from the Alexandria database"}, "ground_state": {"method": "r²SCAN+rVV10", "program": "dft", "energy_above_hull_meV_per_atom": 70, "magnetic_order": "none"}, "run_times": {"this_property": ["r²SCAN+rVV10 single point with band energies, 3 runs (9 atoms, 4×4×4 k-mesh): from 6 s (bands at 1 k-point) to 13 s (bands at 37 k-points) on 4 vCPUs (AMD EPYC), summing to 29 s.", "r²SCAN+rVV10 single point with band energies, 3 runs (9 atoms, 4×4×4 k-mesh): from 15 s (bands at 194 k-points) to 33 s (bands at 320 k-points) on 16 vCPUs, summing to 67 s.", "BoltzTraP2, band interpolation and Boltzmann transport (9 atoms, 4 bands, 224 irreducible k-points): 4 s on 4 vCPUs (Intel Xeon).", "Together these used 20 vCPU-minutes."]}}